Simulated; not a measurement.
{"formula": "Mg2Cu", "space_group": "I4/mcm", "property": "relaxed structure and formation energy", "method": {"name": "r²SCAN", "program": "dft", "known_error": "On alloys and other crystals with few anions or none in our tests, it missed measured formation enthalpies by 0.05 eV per atom and volumes by 1.5% on average. Its competing phases and elements may have used any of our builds. Put on one zero, their energies agreed within 0.13 meV per atom in nine of ten, but about one magnetic run in fifty ended in another state."}, "notes": ["A learned potential took the relaxation's first steps, and DFT finished it. No distortion of lower symmetry was looked for, except any that an order of spins or orbitals brings, so the crystal may be unstable against one.", "The hull is built from a list of measured and predicted phases of these elements, in the same method. Most of those were relaxed by a learned potential and then loosely by DFT, which in a few left the potential's cell as it was.", "In our tests the cohesive energies of 22 transition metals missed by 0.4 eV per atom on average, and a compound carries its elements' errors in proportion.", "The states at the Fermi level are averaged over about 0.1 eV.", "The formation energy is relative to hcp Mg and fcc Cu.", "The relaxed crystal is itself among the listed phases, one from the Materials Project."], "values": {"formation_energy_eV_per_atom": -0.087, "energy_above_hull_meV_per_atom": 8, "cohesive_energy_eV_per_atom": 2.53, "band_gap_eV": 0.0, "states_at_fermi_level_per_eV_per_atom": 0.33, "unenhanced_sommerfeld_coefficient_mJ_per_K2_per_mol_of_atoms": 0.78, "density_g_per_cm3": 3.49, "volume_Å3_per_atom": 17.78, "magnetic_order": "none", "dimensions_of_bonding": 3, "is_polar": false, "nearest_neighbours_Å": {"Cu–Cu": 2.6, "Mg–Cu": 2.71}, "neighbours": {"Mg": "4 Cu at 2.71 Å and 11 Mg at 2.99 to 3.38 Å", "Cu": "2 Cu at 2.60 Å and 8 Mg at 2.71 Å"}, "lowest_mixture_of_other_formulas": [{"formula": "MgCu2", "space_group": "Fd-3m", "share_of_atoms": 0.5, "formation_energy_eV_per_atom": -0.126, "structure_is_from": "the Materials Project"}, {"formula": "Mg", "share_of_atoms": 0.5}], "energy_above_that_mixture_meV_per_atom": -24}, "measured": ["Measured on Mg2Cu (Fddd): band gap 0 eV (metallic, no gap).", "Measured on Mg2Cu (orthorhombic, Fddd): formation enthalpy -29.5 kJ/mol (298 K).", "Measured on Mg2Cu (Fddd): formation enthalpy -0.1016 eV/atom (calorimetry).", "Measured on Mg2Cu (Fddd): formation enthalpy -28.65 kJ/mol (calorimetry).", "Measured on Mg2Cu (Fddd): volume 18.22 Å³/atom (diffraction)."], "structure": {"cell": {"a": 6.409, "c": 5.195}, "sites": [["Mg", "8h", 0.1685, 0.6685, 0], ["Cu", "4a", 0, 0, 0.25]], "relaxed_in": "r²SCAN", "before_relaxation": {"source": "a calculated one from the Materials Project", "space_group": "I4/mcm", "cell": {"a": 6.397, "c": 5.19}, "sites": [["Mg", "8h", 0.1679, 0.6679, 0], ["Cu", "4a", 0, 0, 0.25]]}}, "notes_on_the_results": {"notes": ["The crystal lies 8 meV per atom above another structure of this formula, a measured one (COD 1525235) in space group Fddd. That structure has a formation energy of −0.095 eV per atom and 17.8 Å³ per atom, and is listed with 12 atoms in its primitive cell. On its own mesh of k-points, that structure's gap is zero in r²SCAN.", "No lower state came from starting with parallel spins."]}, "run_times": {"relaxation_and_ground_state": ["The learned potential PET-MAD, first guess at the structure, which DFT may not use (6 atoms): 13 s on 4 vCPUs (AMD EPYC).", "r²SCAN single point, 5 runs (6 atoms): from 6 s (7×7×7 k-mesh, light settings) to 11 s (864 k-points) on 4 vCPUs (AMD EPYC), summing to 40 s.", "r²SCAN relaxation (6 atoms, 7×7×7 k-mesh, 5 steps): 12 s on 4 vCPUs (AMD EPYC).", "r²SCAN relaxation (6 atoms, 864 k-points, 5 steps): 8 s on 16 vCPUs (AMD EPYC).", "r²SCAN single point with band energies (6 atoms, 8×8×8 k-mesh, bands at 216 k-points): 10 s on 4 vCPUs (AMD EPYC).", "Together these used 7.1 vCPU-minutes."]}}